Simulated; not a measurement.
{"formula": "Ba2AlMoO6", "space_group": "I4/mmm", "property": "dielectric response", "method": {"name": "r²SCAN+U (U = 2.7 eV on Mo) finite displacements for the vibrations and the Born charges, by forces and Berry phases, and HSE06 perturbation theory for the electronic permittivity, at 0 K, in its magnetic order and averaged over that order's domains", "program": "dft", "known_error": "In our tests of this method on magnetic insulators in which HSE06 gave a value, most of them with a U, the electronic permittivity was typically 5% from the measured one (12 crystals, whose mean errors reached 10%), and the static one typically 7% (15, many measured at room temperature, whose mean errors reached 21%), but no tested crystal had a moment on a 4d or 5d metal."}, "notes": ["Perturbation theory here doesn't take r²SCAN with spin, so the electronic permittivity is HSE06's, on the same structure.", "The indices and the reflectance, at normal incidence, hold well below the gap and above the vibrations, and the polarisability is by Clausius and Mossotti's relation. A single permittivity is a mean over directions, and the single index and the reflectance follow from the mean electronic permittivity. The principal indices are listed lowest first, and the birefringence is their spread.", "Tensors have x along a and y in the plane of a and b, and a Born tensor is that of the atom at its site's listed position, with a row for each direction of the field. An element's sites are numbered in the structure's order.", "The listed frequencies are harmonic, at Γ and transverse, with each degenerate set given once. Stability away from Γ wasn't calculated.", "The remaining notes are on the crystal's structure and ground state.", "The gap in r²SCAN+U may be too narrow, but a U on Mo or W can also open a gap in a crystal that is really a metal.", "r²SCAN+U can choose the wrong magnetic order, or give one to a crystal that really has none.", "A U can give moments to a compound with one d electron that really has none, as it does the metal SrVO₃, and VO₂, whose ions really pair."], "caution": "Some of these results are doubtful; see the notes after them.", "structure": {"cell": {"a": 5.653, "c": 7.846}, "sites": [["Ba", "4d", 0, 0.5, 0.25], ["Al", "2a", 0, 0, 0], ["Mo", "2b", 0, 0, 0.5], ["O", "4e", 0, 0, 0.2555], ["O", "8h", 0.2443, 0.2443, 0]], "relaxed_in": "r²SCAN+U (U = 2.7 eV on Mo)", "starting_structure": "a calculated one from the Alexandria database"}, "values": {"static_permittivity": 27.3, "electronic_permittivity": 4.67, "ionic_permittivity": 22.7, "refractive_index": 2.16, "principal_refractive_indices": [2.151, 2.151, 2.183], "birefringence": 0.032, "reflectance_below_the_gap": 0.135, "electronic_polarisability_Å3_per_formula_unit": 16.5, "static_permittivity_tensor": [[24.8, 0, 0], [0, 24.8, 0], [0, 0, 32.4]], "electronic_permittivity_tensor": [[4.63, 0, 0], [0, 4.63, 0], [0, 0, 4.77]], "born_charges_e": [{"site": "Ba", "mean": 2.81, "tensor": [[2.75, 0, 0], [0, 2.75, 0], [0, 0, 2.92]]}, {"site": "Al", "mean": 4.43, "tensor": [[4.39, 0, 0], [0, 4.39, 0], [0, 0, 4.5]]}, {"site": "Mo", "mean": 5.91, "tensor": [[5.63, 0, 0], [0, 5.63, 0], [0, 0, 6.48]]}, {"site": "O1", "mean": -2.7, "tensor": [[-1.97, 0, 0], [0, -1.97, 0], [0, 0, -4.16]]}, {"site": "O2", "mean": -2.64, "tensor": [[-2.9, -0.94, 0], [-0.94, -2.9, 0], [0, 0, -2.12]]}], "infrared_active_frequencies_cm-1": [170, 182, 253, 278, 333, 361, 373, 535, 599], "permittivity_that_each_adds": [1.72, 2.01, 7.05, 10.2, 0.9, 0.26, 0.09, 0.23, 0.19], "other_optical_frequencies_cm-1": [139, 139, 206, 209, 312, 406, 406, 447, 459, 762], "highest_polar_longitudinal_frequency_cm-1": 723}, "ground_state": {"method": "r²SCAN+U", "program": "dft", "energy_above_hull_meV_per_atom": 59, "magnetic_order": "antiferromagnetic"}, "notes_on_the_results": {"notes": ["Of the 22.7 that the ions add to the mean permittivity, 10.2 comes from the vibration at 278 cm⁻¹ (kinetic energy 60% O, 21% Al and 19% Mo), 7.05 from that at 253 cm⁻¹ (60% Al and 34% O) and 2.01 from that at 182 cm⁻¹ (44% Ba, 28% Mo and 23% O). The lowest vibration that adds 0.1 or more is at 170 cm⁻¹ (44% Ba, 27% Mo and 26% O), and adds 1.72. The polar vibrations' mean frequency, weighted by what each adds and taken over inverse squares, is 246 cm⁻¹.", "The lowest optical vibration's kinetic energy is 100% Ba, and the highest one's 100% O.", "Where the gap without exact exchange is narrow or closed, as it is here, HSE06's electronic permittivity can be far off.", "The structure's symmetry forbids piezoelectricity.", "For comparison, the crystal was relaxed again and calculated wholly in PBEsol, with a U of 4.38 eV on Mo. Its volume there is 1.6% smaller. Its gap on the k-mesh is then 0.78 eV. That gives a mean electronic permittivity of 5.33 and a static one of 25.4, with the lowest vibration at 133 cm⁻¹. That relaxation, and any run in PBEsol with phonons or Berry phases, count in this record's times, but not in its values."]}, "run_times": {"this_property": ["r²SCAN+U finite-difference Γ-point phonons with their ground state (20 atoms, 96 k-points, spin-polarised): 6.2 min on 16 vCPUs (Intel Xeon).", "r²SCAN+U single point with Berry-phase polarisation, 16 runs (20 atoms, 245 k-points, spin-polarised): 17 s to 2.9 min each on 16 vCPUs, summing to 18 min.", "HSE06 single point (20 atoms, 32 k-points, spin-polarised): 3.3 min on 16 vCPUs (Intel Xeon).", "HSE06 DFPT permittivity and Born charges with their ground state (20 atoms, 32 k-points, further k-points of its own for the field's response, spin-polarised): 3.8 min on 32 vCPUs (Intel Xeon).", "PBEsol+U single point, 4 runs (20 atoms, 32 k-points, spin-polarised): from 11 s (light settings) to 16 s on 4 vCPUs (Intel Xeon), summing to 54 s.", "PBEsol+U single point (20 atoms, 256 k-points, spin-polarised): 18 s on 16 vCPUs (Intel Xeon).", "PBEsol+U search for the lowest filling of the orbitals, 2 runs (20 atoms, 16 k-points, spin-polarised, light settings): 8 to 56 s each on 4 vCPUs (Intel Xeon).", "PBEsol+U relaxation, 2 runs (20 atoms, spin-polarised): 15 s (150 k-points, 2 steps) and 23 s (72 k-points, 9 steps) on 16 vCPUs (Intel Xeon).", "PBEsol+U single point with band energies, 3 runs (20 atoms, 150 k-points, spin-polarised): from 13 s (bands at 13 k-points) to 31 s (bands at 110 k-points) on 16 vCPUs (Intel Xeon), summing to 60 s.", "PBEsol+U DFPT Γ-point phonons, permittivity and Born charges with their ground state (20 atoms, 150 k-points, further k-points of its own for the field's response, spin-polarised): 5.7 min on 16 vCPUs (Intel Xeon).", "Together these used 11 vCPU-hours."]}}